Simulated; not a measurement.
{"material": "Mn₃NiN on ZnO(0001)", "family": "contacts to zinc oxide and gallium oxide", "design": {"semiconductor": "ZnO", "face": "(0001)", "contact": "Mn3NiN"}, "method": "Our DFT code. The contact is strained by up to 7% to fit the semiconductor's face, in up to eight orientations. For each, the learned potential PET-MAD searches where the two crystals end and how their outer atoms lie. Cells are ranked by its interface energy plus its energy for straining 1 nm of the contact. The lowest four, of those within 0.4 J/m² of the lowest, are relaxed in r²SCAN with PAW at 480 eV. Each alternates semiconductor and contact, with no vacuum and two interfaces, which are searched separately. Unless the face is polar, its barrier is the mean of the two. The electrostatic potential in the semiconductor's middle places the bulk's HSE06 band edges against r²SCAN's Fermi level, and the result is the mean over the cells. A cell's k-mesh is shifted to leave out the zone's centre and its other high-symmetry points, so that r²SCAN's narrow gap holds the Fermi level back less. VASP supplied the edges' small steps from the k-mesh to the true extrema, and the valence edge's rise by spin–orbit coupling.", "check_against_measurements": {"summary": "This method failed its comparison with measurements on such contacts. Against published electron barriers of 28 contacts on ZnO and β-Ga₂O₃, it was 0.57 eV off (root mean square), and 0.28 eV too low on average. The difference between two contacts was 0.75 eV off, which is worse than the 0.25 eV of predicting none, as it makes barriers vary with the metal far more than measured ones do. Compounds and interface energies are unchecked. That comparison came before the search was made to favour stoichiometric faces, and a rerun of most of its cases was still worse than predicting none. The calculated gaps of ZnO and β-Ga₂O₃ are only 2.50 and 4.19 eV, against a measured 3.35 (as quoted in Allen's thesis, University of Canterbury, 2008) and 4.88 (as quoted by Mock et al., Physical Review B 96, 245205, 2017), so hole barriers are probably too low. So these values are this method's, and aren't known to be a real contact's.", "properties": {}}, "no_result": "2 of its 2 cells gave no result, as their electrons didn't reach self-consistency, their distances or energies were impossible, or their runs were lost.", "run_times": ["structure search with the learned potential PET-MAD, 2 runs (87 to 148 atoms): 432 to 862 s each on 16 vCPUs (AMD EPYC)."]}